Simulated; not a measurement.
{"formula": "BaCaVF6", "space_group": "P-31c", "property": "effective masses", "method": {"name": "r²SCAN+U without spin–orbit coupling or phonons, as the bare bands' conductivity masses, averaged over each edge's carriers at 300 K", "program": "The DFT code and BoltzTraP2 26.3.1"}, "notes": ["A carrier's mass is the harmonic mean over directions.", "The distance to the next band is the least at one k-point, among the states within 0.1 eV of the edge.", "A density-of-states mass is that of one band with both spins which would hold as many carriers.", "The moments are held in their order, which a real crystal may have lost at 300 K. Another order, even of nearly the same energy, can halve or double a heavy mass.", "Values are capped at 50 mₑ. A heavier mass is only rough, and the interpolation's noise can make it far too light.", "These masses can depend strongly on the U, and with the same U two codes differed by a quarter in one of our tests. Real carriers in such a crystal may hop as small polarons, which are left out.", "The remaining notes are on the crystal's structure and ground state.", "In our tests on five chlorides and bromides, the gap in r²SCAN with a U was up to 1.5 eV too narrow. We have tested no fluoride, whose gap may be several eV too narrow.", "r²SCAN+U can choose the wrong magnetic order, or give one to a crystal that really has none."], "caution": "Some of these results are doubtful; see the notes after them.", "structure": {"cell": {"a": 5.714, "c": 11.057}, "sites": [["Ba", "2b", 0, 0, 0], ["Ca", "2c", "1/3", "2/3", 0.25], ["V", "2d", "2/3", "1/3", 0.25], ["F", "12i", 0.0205, 0.3722, 0.6445]], "relaxed_in": "r²SCAN+U (U = 1 eV on V)", "starting_structure": "a calculated one from the Alexandria database"}, "values": {"electron_mass_mₑ": 0.57, "electron_density_of_states_mass_mₑ": 0.35, "effective_density_of_conduction_states_at_300_K_per_cm3": 5.3e+18, "conduction_bottom_at": "Γ", "distance_to_the_next_conduction_band_of_its_spin_eV": 1.06, "distance_to_the_conduction_bottom_of_the_other_spin_eV": 0.19, "hole_mass_mₑ": "over 50", "hole_masses_by_direction_mₑ": {"in the ab plane": "over 50", "along c": "over 50"}, "hole_density_of_states_mass_mₑ": 42, "effective_density_of_valence_states_at_300_K_per_cm3": 6.8e+21, "valence_top_at": "M", "distance_to_the_next_valence_band_of_its_spin_eV": 0.0, "distance_to_the_valence_top_of_the_other_spin_eV": "over 3"}, "ground_state": {"method": "r²SCAN+U", "program": "dft", "energy_above_hull_meV_per_atom": 70, "magnetic_order": "ferromagnetic", "kind_of_order_is_decided_in_this_method": false}, "notes_on_the_results": {"notes": ["The valence band comes within 0.02 eV of its top at Γ too.", "Holes, whose edge lies at M: 240 mₑ in the ab plane and 310 along c, with a harmonic mean of 260. Their band comes within 0.02 eV of that edge at Γ, where the gap counts as direct. Their density-of-states mass, that of one band with both spins which would hold as many carriers as all their valleys do, is 41.7 mₑ. At the edge's own wavevector, the next band of its spin lies 0.02 eV lower. Among the states within 0.1 eV of the edge, that vertical distance falls to zero. The other spin's edge lies about 5.16 eV lower.", "The remaining notes are on the crystal's structure and ground state.", "The magnetic order is undecided, since the lowest states are too close to rank with confidence.", "The gap depends on the order: in r²SCAN+U and on the same k-points, another state, with opposed spins and no net moment, has a gap that is 0.10 eV wider."], "on_the_method": {"known_error": "We have no test on magnets or on bands as narrow as its holes', whose masses depend strongly on the functional and the U, and whose real carriers often hop as small polarons."}}, "run_times": {"this_property": ["r²SCAN+U single point with band energies, 5 runs (18 atoms, 150 k-points, spin-polarised): from 17 s (bands at 35 k-points) to 78 s (bands at 320 k-points) on 16 vCPUs (AMD EPYC), summing to 3.0 min.", "BoltzTraP2, band interpolation and Boltzmann transport (18 atoms, 8 bands, 114 irreducible k-points): 6 s on 4 vCPUs (AMD EPYC).", "Together these used 48 vCPU-minutes."]}}